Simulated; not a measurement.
{"material": "amorphous SiO₂/largely crystalline HfO₂ with an oxide layer of 75% Ta and 25% Ga", "family": "dipole layers between amorphous silica and largely crystalline hafnia", "design": {"dopant": "Ga", "codopant": "Ta", "share": 75}, "added_cations_1e14_per_cm2": {"Ga": 1.81, "Ta": 5.44}, "method": "Learned potentials made this structure. NEP89 quenched the two films, and PET-MAD relaxed them, and then, with every mass set to 25 u, melted the middle of the stack at 5000 K, held it at 3200 K for 4.5 ps, cooled it to 1400 K in 9 ps and then to 100 K, and relaxed it. r²SCAN at 500 eV (PAW, Γ point, dipole correction) then relaxed it for up to 12 steps, towards 0.12 eV/Å. Atoms tagged 0 stayed where the potentials put them, and those tagged 2 moved as one body. The undoped stacks' and crystalline oxides' values were calculated beforehand in the DFT code, with the same PAW files. A threshold shift is the vacuum step of a blank, which is the same stack with a layer of HfO₂, less this stack's.", "check_against_measurements": "This method missed its check: for six elements, differences between mean shifts were 0.32 V off, where 0.25 was allowed and predicting no change gives 0.44. That supports a large change's direction, and not its size. The other quantities are unchecked. No measured shift was compared for Ga.", "limits": "There is no silicon channel, gate metal or fixed charge, and the layer was put at the interface by hand. The potentials have no explicit long-range electrostatics. PET-MAD's energies favour large dipoles more than r²SCAN's do, so it probably exaggerates differences between layers. The slab's free faces can set its gap. The melt's height is fixed by an assumed volume for each oxide, which the added thickness mostly repeats.", "note": "This is one small glass. Its step scatters from glass to glass by 0.6 to 1.2 V, depending on the layer, so only the mean of many is a prediction. A state's shares are as the DFT code divides it among the atoms, and another division would give other shares.", "zero_of_the_shifts": "The blank only adds HfO₂ to HfO₂, which should shift nothing, yet its vacuum step lies 0.26 ± 0.05 V from that of the stack with no layer, for an unknown cause. So the zero of these shifts is unsure by about that much, and those from the blank were mostly more negative than the measured ones. This layer's mean shift is negative from the blank and positive from the stack with no layer, so the calculation doesn't show which way it moves a threshold.", "threshold_shift_of_all_cells_V": {"mean": -0.124, "standard_error": 0.075, "cells": 127, "mean_from_the_stack_with_no_layer": 0.145}, "r2SCAN": {"vacuum_step_hafnia_less_silica_eV": -0.953, "slab_gap_eV": 3.642, "highest_filled_state_shares": {"Si": 0.0, "O": 0.95, "Hf": 0.04, "Ta": 0.01, "Ga": 0.0}, "lowest_empty_state_shares": {"Si": 0.01, "O": 0.35, "Hf": 0.08, "Ta": 0.55, "Ga": 0.01}, "threshold_shift_V": -0.826, "largest_force_left_eV_per_angstrom": 1.489, "dopants": {"Ga": {"effective_coordination_number": 4.18, "oxygen_bond_angstrom": 1.883, "share_of_its_oxygens_on_Si": 0.44, "share_of_its_oxygens_on_Hf": 0.44}, "Ta": {"effective_coordination_number": 5.01, "oxygen_bond_angstrom": 1.947, "share_of_its_oxygens_on_Si": 0.17, "share_of_its_oxygens_on_Hf": 0.83}}, "Si_O_Si_bridges": 42, "oxygens_on_one_Si": 12, "O_O_bonds": 0}, "structure_from_the_learned_potentials": {"cell_angstrom": [10.5, 10.5, 29.0], "elements": "Si O O Si O O O O O O O O O O Si O O O O Si O Si O Si O O O Si O O Si O Si Si O O O O O Si O O Si Si Si Si Si O O O O O O Si Si O O O Si Si Si Si O O O O O O Si Si O O O O O Hf O O Hf Hf O O O Hf Hf O Hf O Hf O O Hf O O O O O O O O O O Hf Hf O Hf O Hf Hf Hf O O Hf O O O O O O O O Hf O O O O O O Hf O O Hf O Hf Hf O Hf O Hf Hf Hf O O O O O O Ta O O Ta O Ga O O O Ta Ga O Ta O O O O Ta O Ta O O O", "tags": "01100000110010110111111101010010011001101110101111100110110000110000011012222112121222122211122222122121112111112111221112112121122211112221212211111111111111111111111111", "positions_angstrom": [[5.218, 5.362, 7.832], [8.019, 3.387, 16.146], [9.278, 3.095, 8.801], [4.324, 3.213, 5.943], [1.137, 1.319, 5.759], [6.629, 0.207, 5.961], [0.399, 10.289, 7.913], [4.559, 6.758, 7.273], [4.7, 9.161, 13.054], [9.185, 8.387, 14.89], [2.836, 3.386, 5.301], [2.194, 7.564, 6.489], [0.783, 8.446, 9.929], [7.838, 1.337, 8.078], [1.65, 3.18, 9.212], [8.522, 5.269, 9.837], [4.456, 1.588, 6.072], [8.753, 9.012, 9.502], [2.262, 8.328, 14.213], [0.017, 1.404, 11.069], [2.597, 8.67, 11.667], [4.499, 9.843, 9.296], [3.846, 0.462, 10.324], [6.485, 3.096, 11.795], [0.028, 6.51, 5.34], [0.688, 0.036, 11.565], [10.154, 7.907, 7.494], [7.02, 5.644, 10.342], [5.563, 3.87, 5.067], [4.366, 4.037, 7.366], [3.611, 1.926, 11.086], [4.326, 9.26, 6.12], [7.028, 4.199, 5.769], [9.664, 4.635, 8.874], [5.715, 5.444, 9.373], [3.38, 8.829, 8.485], [7.637, 2.713, 5.977], [5.836, 9.079, 9.846], [2.575, 1.828, 12.352], [1.472, 2.885, 6.037], [0.133, 8.419, 12.657], [7.271, 9.414, 11.926], [6.337, 9.02, 13.248], [0.607, 7.782, 6.171], [1.05, 8.971, 11.43], [0.201, 0.11, 6.292], [7.359, 8.751, 10.423], [4.99, 2.505, 11.732], [0.888, 1.914, 9.839], [0.025, 2.449, 12.313], [6.588, 7.44, 13.647], [1.792, 2.91, 7.629], [9.182, 0.542, 5.98], [3.403, 8.181, 12.995], [8.252, 2.048, 9.438], [9.522, 5.233, 7.39], [7.085, 2.756, 10.306], [3.072, 3.086, 10.019], [10.381, 8.952, 8.726], [7.81, 1.194, 6.477], [5.103, 0.162, 6.513], [3.623, 8.076, 7.059], [0.736, 4.561, 9.391], [9.024, 1.124, 10.521], [5.194, 0.178, 8.121], [0.514, 9.245, 5.456], [6.644, 5.122, 7.064], [0.252, 3.848, 5.564], [9.777, 5.136, 5.803], [3.795, 4.31, 15.12], [5.099, 4.469, 14.164], [8.309, 4.967, 5.081], [3.343, 5.779, 15.611], [5.558, 8.384, 22.108], [5.559, 5.665, 21.924], [2.061, 6.919, 23.506], [2.06, 5.666, 21.924], [2.077, 4.22, 18.31], [8.98, 5.813, 19.699], [5.556, 1.664, 23.497], [7.33, 9.87, 20.286], [3.806, 0.371, 23.862], [3.819, 9.732, 20.259], [7.307, 9.502, 22.394], [0.308, 4.257, 22.412], [2.055, 3.139, 22.115], [1.922, 7.033, 15.949], [7.304, 2.811, 23.932], [9.055, 1.664, 23.5], [9.058, 3.142, 22.119], [0.406, 1.683, 20.013], [5.869, 10.277, 16.316], [9.138, 2.044, 18.198], [7.307, 8.066, 23.928], [2.051, 0.415, 21.911], [9.062, 5.67, 21.93], [9.054, 0.417, 21.911], [2.06, 8.386, 22.108], [0.304, 9.654, 20.297], [0.306, 2.81, 23.933], [5.556, 0.413, 21.91], [6.67, 10.101, 14.406], [3.808, 4.254, 22.404], [2.167, 0.602, 19.838], [0.312, 4.429, 20.253], [5.82, 5.549, 19.734], [3.809, 8.067, 23.927], [2.02, 5.759, 19.77], [0.357, 3.144, 18.649], [3.88, 3.162, 18.323], [7.325, 6.831, 19.526], [3.858, 1.758, 19.837], [5.559, 6.918, 23.507], [4.92, 6.731, 18.291], [3.25, 7.258, 20.129], [6.738, 8.43, 16.546], [7.304, 0.369, 23.867], [3.811, 5.622, 23.879], [1.478, 0.631, 14.729], [4.112, 0.386, 15.725], [5.253, 9.559, 18.277], [3.809, 9.502, 22.39], [7.489, 4.457, 20.318], [9.394, 7.292, 17.867], [7.309, 5.623, 23.884], [2.11, 1.593, 17.853], [9.059, 8.388, 22.116], [1.993, 9.591, 18.457], [9.01, 0.546, 19.758], [5.558, 3.138, 22.113], [0.316, 5.623, 23.887], [2.054, 1.664, 23.499], [0.187, 7.045, 20.006], [5.601, 0.417, 19.769], [8.352, 1.932, 14.661], [9.534, 4.615, 18.021], [0.31, 9.504, 22.392], [0.303, 0.369, 23.867], [9.061, 6.921, 23.512], [2.419, 10.434, 16.498], [7.308, 4.256, 22.409], [3.394, 8.54, 16.695], [3.806, 2.812, 23.928], [0.313, 8.067, 23.926], [9.472, 9.796, 18.241], [8.003, 5.856, 15.756], [7.341, 2.585, 13.066], [1.301, 2.305, 13.775], [1.783, 7.072, 18.041], [6.546, 4.815, 11.744], [0.14, 9.4, 14.32], [7.425, 1.096, 16.337], [5.511, 6.017, 13.334], [7.248, 1.757, 19.606], [2.451, 3.631, 14.353], [9.533, 0.379, 14.103], [3.854, 8.204, 18.578], [9.475, 4.686, 16.069], [0.804, 9.018, 16.17], [8.3, 7.544, 16.315], [5.542, 1.492, 17.826], [0.349, 5.874, 15.701], [5.906, 3.961, 18.32], [10.199, 2.972, 14.87], [0.285, 8.491, 18.702], [3.899, 6.668, 12.807], [7.221, 2.548, 17.782], [3.861, 4.567, 20.085], [7.2, 7.167, 10.741], [4.051, 3.338, 16.361]]}, "structure_after_r2SCAN": {"cell_angstrom": [10.5, 10.5, 29.0], "elements": "Si O O Si O O O O O O O O O O Si O O O O Si O Si O Si O O O Si O O Si O Si Si O O O O O Si O O Si Si Si Si Si O O O O O O Si Si O O O Si Si Si Si O O O O O O Si Si O O O O O Hf O O Hf Hf O O O Hf Hf O Hf O Hf O O Hf O O O O O O O O O O Hf Hf O Hf O Hf Hf Hf O O Hf O O O O O O O O Hf O O O O O O Hf O O Hf O Hf Hf O Hf O Hf Hf Hf O O O O O O Ta O O Ta O Ga O O O Ta Ga O Ta O O O O Ta O Ta O O O", "tags": "01100000110010110111111101010010011001101110101111100110110000110000011012222112121222122211122222122121112111112111221112112121122211112221212211111111111111111111111111", "positions_angstrom": [[5.218, 5.362, 7.832], [8.829, 3.254, 15.857], [9.484, 3.013, 8.7], [4.324, 3.213, 5.943], [1.137, 1.319, 5.759], [6.629, 0.207, 5.961], [0.399, 10.289, 7.913], [4.559, 6.758, 7.273], [4.991, 8.929, 12.819], [9.905, 8.035, 15.112], [2.836, 3.386, 5.301], [2.194, 7.564, 6.489], [0.782, 8.31, 9.878], [7.838, 1.337, 8.078], [1.782, 3.248, 9.203], [8.641, 5.133, 9.797], [4.456, 1.588, 6.072], [8.789, 9.054, 9.369], [2.704, 8.051, 14.015], [0.176, 1.301, 11.11], [2.84, 8.478, 11.436], [4.546, 9.788, 9.272], [3.937, 0.412, 10.301], [6.724, 3.02, 11.772], [0.028, 6.51, 5.34], [1.004, -0.054, 11.28], [10.154, 7.907, 7.494], [7.135, 5.551, 10.213], [5.563, 3.87, 5.067], [4.366, 4.037, 7.366], [3.835, 1.923, 10.934], [4.326, 9.26, 6.12], [7.028, 4.199, 5.769], [9.797, 4.578, 8.822], [5.748, 5.369, 9.358], [3.38, 8.829, 8.485], [7.637, 2.713, 5.977], [5.89, 8.989, 9.741], [2.772, 1.819, 12.176], [1.472, 2.885, 6.037], [0.492, 8.388, 12.639], [7.471, 9.275, 11.75], [6.615, 8.738, 13.055], [0.607, 7.782, 6.171], [1.285, 8.865, 11.308], [0.201, 0.11, 6.292], [7.433, 8.686, 10.256], [5.228, 2.406, 11.602], [0.992, 2.147, 10.046], [0.113, 2.045, 12.578], [6.877, 7.169, 13.374], [1.792, 2.91, 7.629], [9.182, 0.542, 5.98], [3.721, 7.934, 12.7], [8.439, 2.003, 9.389], [9.522, 5.233, 7.39], [7.31, 2.739, 10.261], [3.268, 3.074, 9.884], [10.381, 8.952, 8.726], [7.81, 1.194, 6.477], [5.103, 0.162, 6.513], [3.623, 8.076, 7.059], [0.869, 4.638, 9.326], [9.216, 1.057, 10.462], [5.194, 0.178, 8.121], [0.514, 9.245, 5.456], [6.644, 5.122, 7.064], [0.252, 3.848, 5.564], [9.777, 5.136, 5.803], [4.549, 3.943, 14.975], [5.606, 4.097, 13.761], [8.309, 4.967, 5.081], [4.149, 5.466, 15.323], [6.605, 8.091, 21.879], [6.606, 5.372, 21.695], [3.108, 6.627, 23.276], [3.107, 5.373, 21.695], [3.113, 3.897, 18.15], [10.091, 5.502, 19.485], [6.603, 1.371, 23.268], [8.308, 9.565, 20.044], [4.853, 0.078, 23.633], [4.814, 9.439, 20.084], [8.354, 9.209, 22.165], [1.355, 3.964, 22.182], [3.102, 2.846, 21.886], [2.789, 6.781, 15.75], [8.352, 2.518, 23.702], [10.102, 1.371, 23.271], [10.105, 2.85, 21.89], [1.338, 1.395, 19.822], [6.628, 10.162, 16.102], [10.126, 1.659, 17.842], [8.354, 7.773, 23.698], [3.098, 0.123, 21.681], [10.109, 5.377, 21.701], [10.102, 0.124, 21.682], [3.107, 8.093, 21.878], [1.337, 9.399, 20.065], [1.353, 2.518, 23.704], [6.603, 0.12, 21.681], [7.05, 9.711, 14.229], [4.855, 3.961, 22.175], [3.136, 0.31, 19.638], [1.345, 4.134, 20.018], [6.865, 5.34, 19.477], [4.856, 7.775, 23.697], [3.079, 5.458, 19.565], [1.374, 2.783, 18.404], [4.978, 2.925, 18.183], [8.413, 6.529, 18.916], [4.812, 1.47, 19.612], [6.606, 6.625, 23.277], [5.945, 6.482, 17.941], [4.432, 6.899, 19.906], [7.601, 8.414, 16.552], [8.352, 0.077, 23.638], [4.858, 5.33, 23.65], [2.155, 0.319, 14.624], [4.854, 0.357, 15.628], [6.035, 9.417, 18.046], [4.856, 9.21, 22.161], [8.509, 4.279, 20.127], [10.631, 6.823, 17.826], [8.356, 5.33, 23.655], [2.879, 1.289, 17.663], [10.106, 8.096, 21.887], [3.041, 9.29, 18.286], [9.972, 0.231, 19.506], [6.605, 2.845, 21.883], [1.363, 5.33, 23.658], [3.102, 1.371, 23.269], [1.342, 6.765, 19.887], [6.584, 0.149, 19.561], [9.123, 1.911, 14.288], [10.477, 4.226, 17.843], [1.357, 9.211, 22.163], [1.35, 0.076, 23.638], [10.108, 6.628, 23.283], [3.245, 10.173, 16.342], [8.355, 3.964, 22.18], [4.31, 8.303, 16.378], [4.853, 2.519, 23.698], [1.36, 7.774, 23.697], [10.307, 9.318, 18.083], [8.809, 5.768, 15.884], [7.725, 2.468, 12.922], [1.853, 2.012, 13.805], [2.898, 6.776, 17.866], [6.759, 4.739, 11.626], [0.726, 9.104, 14.407], [8.176, 0.986, 15.933], [5.796, 5.773, 13.082], [8.264, 1.47, 19.361], [3.169, 3.099, 14.511], [10.164, 0.11, 14.264], [4.831, 7.897, 18.31], [10.311, 4.548, 15.962], [1.636, 8.696, 16.213], [9.077, 7.365, 16.671], [6.507, 1.303, 17.67], [1.258, 5.603, 15.538], [6.97, 3.726, 18.129], [10.967, 2.888, 14.832], [1.339, 8.185, 18.528], [4.194, 6.417, 12.489], [8.226, 2.272, 17.484], [4.946, 4.273, 19.861], [7.334, 7.093, 10.478], [5.091, 3.133, 16.23]]}, "run_times": ["melt and quench of 2 cells with the learned potential PET-MAD, 64 runs (170 atoms): 2,412 to 5,219 s each on 4 vCPUs (AMD EPYC, Intel Xeon).", "r²SCAN relaxation, 128 runs (170 atoms): 120 to 754 s each on 16 vCPUs (AMD EPYC, Intel Xeon).", "HSE06 single point, 4 runs (170 atoms): 473 to 785 s each on 16 vCPUs (AMD EPYC, Intel Xeon)."]}